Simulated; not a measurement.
{"formula": "Ba2GdPaO6", "space_group": "Fm-3m", "property": "magnetic ordering temperature, exchange couplings and magnons", "method": {"name": "r²SCAN fit to collinear orders' energies, with a classical Monte Carlo", "program": "The DFT code and UppASD 6.0.2", "known_error": "Our tests had too few crystals with such spins to give its error."}, "notes": ["These values belong to the calculated collinear order, which may well not be the real one, and another order would have others.", "The couplings are from the energies of collinear orders, with the relaxed crystal held. 10 runs were made, in cells of up to 40 atoms. The k-meshes have 16 to 36 points.", "The model leaves out anisotropy, which can hold a collinear order against a small gain.", "The Curie–Weiss temperature is much rougher than an ordering temperature, and can have the wrong sign where couplings compete.", "A coupling's neighbours are the number of such pairs that an atom of its first site has, on average.", "With the same couplings, quantum spins S would have mean-field and Curie–Weiss temperatures (S + 1)/S times as large as these classical ones.", "The model leaves out the spins' dipolar energy, which matters where they order at a few kelvin.", "The values leave out spin–orbit coupling.", "The remaining notes are on the crystal's structure and ground state.", "Few compounds of Pa have been made, so a missing competing phase is likelier than usual.", "The gap in r²SCAN is typically 20 to 30% too narrow, by our tests.", "With spin–orbit coupling a gap in r²SCAN is usually too narrow, so it needn't be nearer the real one than the gap without.", "r²SCAN can choose the wrong magnetic order, or give one to a crystal that really has none."], "caution": "Some of these results are doubtful; see the notes after them.", "values": {"curie_temperature_K": null, "mean_field_temperature_K": null, "curie_weiss_temperature_K": -1.5, "model_keeps_the_order": false, "magnon_bandwidth_meV": null, "mean_spins_with_what_they_induce_μB": {"Gd": 7.0}, "chief_couplings": [{"pair": "Gd–Gd", "distance_Å": 6.27, "neighbours": 12, "J_meV": -0.03}, {"pair": "Gd–Gd", "distance_Å": 8.86, "neighbours": 6, "J_meV": 0.0}]}, "structure": {"cell": {"a": 8.862}, "sites": [["Ba", "8c", 0.25, 0.25, 0.25], ["Gd", "4a", 0, 0, 0], ["Pa", "4b", 0.5, 0.5, 0.5], ["O", "24e", 0.2556, 0, 0]], "relaxed_in": "r²SCAN", "starting_structure": "a calculated one from the Materials Project"}, "ground_state": {"method": "r²SCAN", "program": "dft", "energy_above_hull_meV_per_atom": 44, "magnetic_order": "ferromagnetic", "kind_of_order_is_decided_in_this_method": false}, "notes_on_the_results": {"notes": ["They are fitted to E = −Σ J e·e over pairs of unit vectors, so a positive J favours parallel spins. There are 2 couplings, out to 8.9 Å, which take in those of longer bonds. The fit misses the energies by 0.00 meV per spin, where those energies span 0.26 meV per spin. One of the orders lies 0.26 meV per spin below the calculated order.", "All of one atom's couplings add up to: Gd −0.39 meV.", "Cooled in UppASD, the model ends in another collinear order, 0.26 meV per spin below this order. In that state the Gd–Gd pairs at 6.27 Å that are parallel in this order have a mean cosine of −0.33, and the Gd–Gd pairs at 8.86 Å that are parallel in this order have a mean cosine of +0.33.", "In a classical Monte Carlo (UppASD) the cooled state orders at 0.17 K, against 0.49 K in mean field. Since that state isn't the collinear order that was calculated, neither of its temperatures is given as a value.", "The remaining notes are on the crystal's structure and ground state.", "The crystal lies 44 meV per atom above another structure of this formula, one built by analogy with a form of Ba₂NdTaO₆, in space group C2/m.", "The magnetic order is undecided, since the lowest states are too close to rank with confidence.", "The gap depends on the order: in r²SCAN and on the same k-points, another state, with opposed spins and no net moment, has a gap that is 0.06 eV wider."]}, "run_times": {"this_property": ["r²SCAN single point, 6 runs (spin-polarised): from 21 s (20 atoms, 32 k-points) to 56 s (40 atoms, 16 k-points) on 4 vCPUs (Intel Xeon), summing to 3.5 min.", "r²SCAN single point, 4 runs (40 atoms, spin-polarised): from 12 s (18 k-points) to 31 s (16 k-points) on 16 vCPUs (Intel Xeon), summing to 88 s.", "UppASD, classical Heisenberg Monte Carlo temperature scan with the model's ground state (1 spin and 9 couplings per cell, supercells of some thousands of spins): 23 s on 16 vCPUs (Intel Xeon).", "Together these used 43 vCPU-minutes."]}}